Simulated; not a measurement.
{"formula": "FeNi2", "space_group": "C2/m", "property": "electric field gradients and quadrupole couplings", "method": {"name": "r²SCAN", "program": "our DFT code", "known_error": "In our tests on 74 crystals, none a known magnet or with a U, 83 quadrupole couplings lay typically 10% from the measured ones, but small ones can be far off, and in four salts with nearly degenerate d orbitals Fe's Mössbauer splittings were mostly 1.6 to 3 times too large."}, "notes": ["The gradients are for atoms at rest. Vzz is the tensor's principal value of largest size. A coupling is the size of eQVzz/h, for the isotope's tabulated quadrupole moment Q (Stone, IAEA, INDC(NDS)-0833, 2021). A site's number counts its element's sites in the structure's order.", "The gradients are those of the magnetic state, whose order, uneven filling of the orbitals or slight distortion can give a site a gradient or an asymmetry that the structure's symmetry forbids. Where it makes a site's atoms differ, the largest is given. An NQR line leaves out the hyperfine field of that order, which would split it.", "The remaining notes are on the crystal's structure and ground state.", "r²SCAN puts the magnetic metals Cr, Fe and Co too low in energy beside many of their compounds, so one that has been made can seem unstable, most of all where that element is among its competing phases.", "r²SCAN can give a metal moments that are too large, or that the real one lacks, and can choose the wrong order."], "caution": "Some of these results are doubtful; see the notes after them.", "values": {"sites": {"Fe": {"Vzz_1e21_V_per_m2": -2.76, "asymmetry": 0.01}, "Ni1": {"Vzz_1e21_V_per_m2": -1.03, "asymmetry": 0.72, "Vzz_axis": "at 50° to its shortest bond (to Fe)", "isotope": "61Ni", "quadrupole_coupling_size_MHz": 4.03, "highest_NQR_line_MHz": 2.18}, "Ni2": {"Vzz_1e21_V_per_m2": 1.08, "asymmetry": 0.41, "Vzz_axis": "at 75° to its shortest bond (to Ni)", "isotope": "61Ni", "quadrupole_coupling_size_MHz": 4.25, "highest_NQR_line_MHz": 2.18}}}, "structure": {"cell": {"a": 9.239, "b": 2.496, "c": 5.962, "beta": 106.29}, "sites": [["Fe", "4i", 0.0297, 0, 0.2954], ["Ni", "4i", 0.3094, 0, 0.3649], ["Ni", "4i", 0.3583, 0, 0.9726]], "relaxed_in": "r²SCAN", "starting_structure": "a calculated one from the Alexandria database"}, "ground_state": {"method": "r²SCAN", "program": "our DFT code", "energy_above_hull_meV_per_atom": 72, "magnetic_order": "ferromagnetic"}, "notes_on_the_results": {"notes": ["By Löwdin's projections, Ni1's d orbitals hold 8.83 electrons, and dxy + dx²−y² − (dxz + dyz)/2 − dz² is −0.04, with z along the axis of Vzz; Ni2's d orbitals hold 8.81 electrons, and dxy + dx²−y² − (dxz + dyz)/2 − dz² is +0.01, with z along the axis of Vzz. These counts move charge from anions to cations, so they compare only between sites with like neighbours, and to about 0.03 electron. A positive imbalance makes Vzz more positive, but uneven p orbitals, which aren't counted, often outweigh it.", "The gradient at Ni1 and Ni2 is less sure than the known error says. In our repeats of gradients over 0.3 × 10²¹ V/m² that passed our other checks, our DFT code's and VASP's sizes differed by over a quarter at 17 of 48 sites of Ni and 12 of 44 of Ir, against 4% of all others.", "At Fe, a coarser mesh of k-points may change the gradient by up to a quarter, or by 0.04 × 10²¹ V/m² where it is small.", "The remaining notes are on the crystal's structure and ground state.", "Another structure of this formula, one from Alexandria in space group I4_1/amd, lies 56 meV per atom below the crystal."]}, "run_times": {"this_property": ["Our DFT code, r²SCAN single point with electric field gradients, 2 runs (6 atoms, spin-polarised): 2.6 min (3,240 k-points) and 5.8 min (7,056 k-points) on 16 vCPUs (Intel Xeon).", "Our DFT code, r²SCAN single point (6 atoms, 1,536 k-points, spin-polarised): 41 s on 16 vCPUs (AMD EPYC).", "Together these used 2.4 vCPU-hours."]}}